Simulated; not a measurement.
{"formula": "MgZnSe2", "space_group": "P-4m2", "property": "a dopant's or impurity's charge states, levels and formation energy", "of": {"defect": "interstitial N"}, "series": ["Guests between the atoms in MgZnSe2 (P-4m2)", "N between the atoms in different crystals"], "results": {"r²SCAN+rVV10": {"method": {"name": "r²SCAN+rVV10 supercell at one k-point, searched from several starting structures in PBEsol, corrected for its size, and set against HSE06's band edges, with the energies of the states that are stable or nearly so from a larger supercell of 96 atoms", "program": "VASP 6.6.1 for the supercells and the alignment of the band edges, and our DFT code for the host's permittivities, gap in HSE06 and competing phases, with our own scripts for the search, the relaxations and the size correction", "known_error": "As it's run here, against 10 measured levels of interstitials (all in Si or Ge), this method was 0.08 eV off on average, or 7% of the gap (18% at worst), where guessing mid-gap is 27% off. Any that it didn't find in the gap (2) count as at its edge. That passed our mark. The tests of the method as it's run here weren't blind: the calculation, and our rules for which values count, were refined after results on those cases had been seen, though nothing was fitted to them. Formation energies were checked only for 8 interstitial 3d metals in Si, and were 0.43 eV (16%) from measured ones on average, and mostly too low.", "formation_energies": "They are VASP's, all raised by 0.13 eV, which is our DFT code's difference from it on single points at a charge of 0, each with its own elements. That is because VASP's PAW files here are lighter."}, "values": {"host_band_gap_in_HSE06_eV": 2.94, "stable_charges": [1, 0, -1], "transition_levels": [{"charges": "+1/0", "above_valence_band_eV": 1.05, "below_conduction_band_eV": 1.89}, {"charges": "0/-1", "above_valence_band_eV": 1.49, "below_conduction_band_eV": 1.46}], "formation_energy_with_fermi_level_at_valence_band_top_eV": {"+3": 4.05, "+2": 3.46, "+1": 3.18, "0": 4.23, "-1": 5.72, "-3": 12.29}, "formation_energy_with_fermi_level_in_mid_gap_eV": 4.23, "growth_for_these_energies": {"favours_the_defect": "most", "chemical_potentials_from_elements_at_0_K_eV": {"N": -1.03}, "in_equilibrium_with": ["N₂ gas at 1000 K and 1 bar"]}, "unpaired_electrons": {"+1": 2, "0": 1, "-1": 0}, "capture_of_a_carrier": {"charge_before": -1, "captures": "hole", "zero_phonon_line_eV": 1.49, "relaxation_energy_eV": 0.57, "mean_phonon_energy_meV": 38, "huang_rhys_factor": null, "classical_barrier_to_nonradiative_capture_eV": 0.36, "emission_peak_if_radiative_eV": 0.91, "emission_width_at_300_K_eV": 0.44}}, "bader_charges": {"method": "Bader's partition of r²SCAN+rVV10's density in our DFT code, on VASP's structures and spins, in units of e. They are usually much smaller than formal charges.", "by_the_cell's_charge": {"+1": {"guest": -1.27, "nearest_neighbours": [{"element": "Mg", "count": 2, "mean_charge": 1.67, "in_the_perfect_crystal": 1.65}, {"element": "Se", "count": 1, "mean_charge": 0.35, "in_the_perfect_crystal": -1.25}]}, "0": {"guest": -1.29, "nearest_neighbours": [{"element": "Mg", "count": 2, "mean_charge": 1.67, "in_the_perfect_crystal": 1.65}, {"element": "Se", "count": 1, "mean_charge": -0.14, "in_the_perfect_crystal": -1.25}]}, "−1": {"guest": -1.56, "nearest_neighbours": [{"element": "Mg", "count": 2, "mean_charge": 1.67, "in_the_perfect_crystal": 1.65}, {"element": "Zn", "count": 1, "mean_charge": 0.94, "in_the_perfect_crystal": 0.85}, {"element": "Se", "count": 1, "mean_charge": -0.52, "in_the_perfect_crystal": -1.25}]}}}, "second_code": {"method": "Our DFT code repeated the stable states in r²SCAN+rVV10 as single points on VASP's structures and spins, with its own PAW files and its own energies of the elements. It then searched each for a lower electronic state, with the spin free and the atoms held. The structures, the band edges, any change in a larger supercell and any hydrogen-like estimate are taken from the first calculation, so those aren't checked.", "levels_above_valence_band": {"(+1/0)": {"VASP_eV": 1.05, "dft_eV": 1.06, "difference_as_percent_of_the_gap": 0.3}, "(0/−1)": {"VASP_eV": 1.49, "dft_eV": 1.47, "difference_as_percent_of_the_gap": -0.6}}, "formation_energy_from_the_elements_in_mid_gap": {"VASP_eV": 3.07, "dft_eV": 3.2, "difference_as_percent": 4.3}, "search_by_charge": {"+1": "It found no state more than 0.05 eV lower.", "0": "It found no state more than 0.05 eV lower.", "−1": "It found no state more than 0.05 eV lower."}}, "g0w0": {"method": "Our DFT code ran G₀W₀ from r²SCAN, without spin–orbit coupling, on the host's own cell, with a k-mesh of 4×4×3, and on the defect's closed shells, with the supercell's 48 sites and one k-point. A closed shell's quasiparticle gives the level with the atoms held, and our own code corrects that for the cell's size, taking its charge as a point. VASP's energy of the relaxation that follows is added where an electron leaves, and subtracted where one arrives. A level that takes several electrons at once is the mean of its steps. These levels weren't converged in the cell's size or checked against measurements, and a d or f level can depend strongly on the functional from which G₀W₀ starts.", "host's_gap_eV": 3.52, "levels": {"(0/−1)": {"r²SCAN+rVV10's_level_as_percent_of_HSE06's_gap": 51, "G₀W₀'s_level_above_its_valence_band_eV": 1.83, "as_percent_of_its_gap": 52, "steps": [{"from_charge": -1, "to_charge": 0, "G₀W₀'s_level_with_the_atoms_held_eV": 1.23, "r²SCAN+rVV10's_relaxation_energy_eV": 0.57, "change_in_a_larger_supercell_eV": 0.03}]}}}}, "HSE06": {"method": {"name": "HSE06 supercell at one k-point, with the atoms relaxed from where r²SCAN+rVV10 left them after a search in PBEsol, and also from where the other hybrid did, and corrected for its size, with r²SCAN+rVV10's changes of energy in a larger supercell of 96 atoms", "program": "Our DFT code, after the semilocal runs in VASP 6.6.1, with our own scripts for the search, the relaxations and the size correction", "known_error": "As it's run here, against 9 measured levels of interstitials (all in Si or Ge), this method was 0.13 eV off on average, or 12% of the gap (28% at worst), where guessing mid-gap is 26% off. Any that it didn't find in the gap (2) count as at its edge. That missed our pass mark, since it lacked over a fifth of the levels. It gave no value for 1 more. The tests of the method as it's run here weren't blind: the calculation, and our rules for which values count, were refined after results on those cases had been seen, though nothing was fitted to them."}, "values": {"host_band_gap_eV": 2.94, "stable_charges": [1, 0, -1], "transition_levels": [{"charges": "+1/0", "above_valence_band_eV": 1.02, "below_conduction_band_eV": 1.93}, {"charges": "0/-1", "above_valence_band_eV": 1.53, "below_conduction_band_eV": 1.41}], "capture_of_a_carrier": {"charge_before": -1, "captures": "hole", "zero_phonon_line_eV": 1.53, "relaxation_energy_eV": 0.69, "mean_phonon_energy_meV": null, "huang_rhys_factor": null, "classical_barrier_to_nonradiative_capture_eV": null, "emission_peak_if_radiative_eV": 0.85, "emission_width_at_300_K_eV": 0.49}}}, "DD-RSH-CAM": {"method": {"name": "DD-RSH-CAM supercell at one k-point, with the atoms relaxed from where r²SCAN+rVV10 left them after a search in PBEsol, and also from where the other hybrid did, and corrected for its size, with r²SCAN+rVV10's changes of energy in a larger supercell of 96 atoms", "program": "Our DFT code, after the semilocal runs in VASP 6.6.1, with our own scripts for the search, the relaxations and the size correction", "known_error": "As it's run here, against 9 measured levels of interstitials (all in Si or Ge), this method was 0.23 eV off on average, or 20% of the gap (54% at worst), and mostly too high, where guessing mid-gap is 26% off. Any that it didn't find in the gap (2) count as at its edge. That missed our pass mark, since it lacked over a fifth of the levels. It gave no value for 1 more. The tests of the method as it's run here weren't blind: the calculation, and our rules for which values count, were refined after results on those cases had been seen, though nothing was fitted to them."}, "values": {"host_band_gap_eV": 3.75, "stable_charges": [2, 1, 0, -1], "transition_levels": [{"charges": "+2/+1", "above_valence_band_eV": 0.01, "below_conduction_band_eV": 3.74}, {"charges": "+1/0", "above_valence_band_eV": 1.36, "below_conduction_band_eV": 2.4}, {"charges": "0/-1", "above_valence_band_eV": 2.18, "below_conduction_band_eV": 1.57}], "capture_of_a_carrier": {"charge_before": -1, "captures": "hole", "zero_phonon_line_eV": 2.18, "relaxation_energy_eV": 0.94, "mean_phonon_energy_meV": 40, "huang_rhys_factor": null, "classical_barrier_to_nonradiative_capture_eV": 0.41, "emission_peak_if_radiative_eV": 1.24, "emission_width_at_300_K_eV": 0.57}}}}, "agreement": "The functionals r²SCAN+rVV10, HSE06 and DD-RSH-CAM agree that this defect can turn positive (a donor level) or negative (an acceptor level), but not on its charges: in r²SCAN+rVV10 and HSE06 it is stable at a charge of +1, 0 and −1; in DD-RSH-CAM at +2, +1, 0 and −1. A level counts here however deep it is, and needn't dope the crystal. Of the levels that can be compared, (0/−1) differs most: r²SCAN+rVV10, HSE06 and DD-RSH-CAM put it 51%, 52% and 58% of the way up their gaps, and differ by 7% of the gap. These results aren't independent: the hybrids start from r²SCAN+rVV10's structures and spins, or from each other's, and try no other charge, and r²SCAN+rVV10 takes HSE06's band edges.", "formation_energy_from_the_elements_in_mid_gap": {"about": "The guest comes from its element at 0 K, and any atom that it replaces returns to its own, so no compound limits their chemical potentials. The Fermi level is in the middle of HSE06's gap, and each method has its own lowest charge there. The elements have r²SCAN's structures and magnetic orders in each method, but for weak moments and moves worth under 0.05 eV, and any change that r²SCAN found in a larger supercell is added in each. Unless it's noted otherwise, the r²SCAN and rev-vdW-DF2 values are VASP's, shifted by our DFT code's difference from it on single points in r²SCAN. The HSE06 value comes from the same code and supercells as its levels, with no dispersion forces. The rev-vdW-DF2 value comes from single points in VASP on r²SCAN's structures and spins, at each charge within 0.5 eV of the lowest in r²SCAN. HSE06's and rev-vdW-DF2's formation energies haven't been checked against measurements. The charge in mid-gap is 0 in r²SCAN+rVV10, 0 in HSE06, −1 in rev-vdW-DF2.", "r²SCAN+rVV10": {"program": "VASP, shifted towards our DFT code", "charge": 0, "energy_eV": 3.2}, "HSE06": {"program": "our DFT code", "charge": 0, "energy_eV": 3.54, "by_charge_with_fermi_level_at_valence_band_top_eV": {"+1": 2.53, "0": 3.54, "−1": 5.08}}, "rev-vdW-DF2": {"program": "VASP, shifted towards our DFT code", "charge": -1, "energy_eV": 3.06}, "agreement": {"on_the_sign": "they agree", "spread_eV": 0.48, "spread_as_percent_of_the_mean_size": 15}}, "explaining_quantities": {"about": "These are for the first supercell, and the charges that came out stable, except those whose energy is only an estimate. Each functional relaxes from the last one's structure, and stops once it's predicted to gain under 8 meV more (16 in r²SCAN, after its first step), so distances may be a few hundredths of an Å off its own minimum, or still the last one's. One k-point can split bonds that should be equal, by as much as 6% for a soft centre in a narrow gap, and so a splitting of that size doesn't show a real distortion. A guest's move off its site may be false too. Orbitals are Kohn–Sham ones at the supercell's one k-point, which misses the band edges, and count from that functional's own valence-band top with no correction for the cell's charge, so they aren't transition levels. The nearest atoms needn't all be bonded.", "host_band_edges_on_r²SCAN+rVV10's_structure_with_the_mean_potentials_aligned": {"r²SCAN+rVV10": {"valence_band_top_eV": 0.0, "conduction_band_bottom_eV": 2.42}, "HSE06": {"valence_band_top_eV": -0.35, "conduction_band_bottom_eV": 2.6}}, "host_static_permittivity_in_r²SCAN_principal_values": [7.8, 8.1, 8.1], "r²SCAN+rVV10": {"moments_and_shares": "within VASP's atomic spheres", "by_charge": {"+1": {"nearest_atoms_Å": {"Se": [1.73, 3.58], "Mg": [2.06, 2.08]}, "largest_move_of_a_host_atom_Å": 0.76, "the_cell's_moment_μB": 2, "moment_on_the_guest_μB": 0.63, "highest_filled_orbital": {"eV": -0.14, "percent_on_the_guest": 12}, "lowest_empty_orbital": {"eV": 1.06, "percent_on_the_guest": 28}}, "0": {"nearest_atoms_Å": {"Se": [1.83], "Mg": [1.99, 2.04], "Zn": [3.52]}, "largest_move_of_a_host_atom_Å": 0.79, "the_cell's_moment_μB": 1, "moment_on_the_guest_μB": 0.49, "highest_filled_orbital": {"eV": 0.75, "percent_on_the_guest": 30}, "lowest_empty_orbital": {"eV": 1.76, "percent_on_the_guest": 58}}, "-1": {"nearest_atoms_Å": {"Zn": [1.93], "Se": [1.98], "Mg": [2.05, 2.05]}, "largest_move_of_a_host_atom_Å": 1.28, "the_cell's_moment_μB": 0, "highest_filled_orbital": {"eV": 0.8, "percent_on_the_guest": 32}, "lowest_empty_orbital": {"eV": 3.47, "percent_on_the_guest": 1}}}}, "HSE06": {"moments_and_shares": "Hirshfeld's and Voronoi's, in our DFT code", "by_charge": {"+1": {"nearest_atoms_Å": {"Se": [1.72, 3.6], "Mg": [2.07, 2.09]}, "largest_move_of_a_host_atom_Å": 0.77, "the_cell's_moment_μB": 2, "moment_on_the_guest_μB": 0.8, "highest_filled_orbital": {"eV": -0.18, "percent_on_the_guest": 8}, "lowest_empty_orbital": {"eV": 1.75, "percent_on_the_guest": 24}}, "0": {"nearest_atoms_Å": {"Se": [1.82, 3.52], "Mg": [2.0, 2.05]}, "largest_move_of_a_host_atom_Å": 0.79, "the_cell's_moment_μB": 1, "moment_on_the_guest_μB": 0.66, "highest_filled_orbital": {"eV": 0.65, "percent_on_the_guest": 24}, "lowest_empty_orbital": {"eV": 2.49, "percent_on_the_guest": 58}}, "-1": {"nearest_atoms_Å": {"Zn": [1.93], "Se": [1.96], "Mg": [2.05, 2.06]}, "largest_move_of_a_host_atom_Å": 1.29, "the_cell's_moment_μB": 0, "highest_filled_orbital": {"eV": 0.73, "percent_on_the_guest": 26}, "lowest_empty_orbital": {"eV": 4.04, "percent_on_the_guest": 1}}}}, "DD-RSH-CAM": {"moments_and_shares": "Hirshfeld's and Voronoi's, in our DFT code", "by_charge": {"+2": {"nearest_atoms_Å": {"Se": [1.69], "Mg": [2.06, 2.16], "Zn": [3.61]}, "largest_move_of_a_host_atom_Å": 1.23, "the_cell's_moment_μB": 1, "moment_on_the_guest_μB": 0.59, "highest_filled_orbital": {"eV": -0.25, "percent_on_the_guest": 0}, "lowest_empty_orbital": {"eV": 2.48, "percent_on_the_guest": 33}}, "+1": {"nearest_atoms_Å": {"Se": [1.71, 3.58], "Mg": [2.06, 2.09]}, "largest_move_of_a_host_atom_Å": 0.76, "the_cell's_moment_μB": 2, "moment_on_the_guest_μB": 0.88, "highest_filled_orbital": {"eV": -0.23, "percent_on_the_guest": 3}, "lowest_empty_orbital": {"eV": 2.48, "percent_on_the_guest": 23}}, "0": {"nearest_atoms_Å": {"Se": [1.81, 3.5], "Mg": [1.99, 2.04]}, "largest_move_of_a_host_atom_Å": 0.78, "the_cell's_moment_μB": 1, "moment_on_the_guest_μB": 0.72, "highest_filled_orbital": {"eV": 0.63, "percent_on_the_guest": 21}, "lowest_empty_orbital": {"eV": 3.58, "percent_on_the_guest": 58}}, "-1": {"nearest_atoms_Å": {"Zn": [1.93], "Se": [1.95], "Mg": [2.04, 2.05]}, "largest_move_of_a_host_atom_Å": 1.27, "the_cell's_moment_μB": 0, "highest_filled_orbital": {"eV": 0.77, "percent_on_the_guest": 24}, "lowest_empty_orbital": {"eV": 4.85, "percent_on_the_guest": 1}}}}}, "structure": {"host": {"relaxed_in": "r²SCAN+rVV10", "relaxed_by": "our DFT code", "cell": {"a": 4.081, "c": 5.816}, "sites": [["Mg", "1a", 0, 0, 0], ["Zn", "1c", 0.5, 0.5, 0.5], ["Se", "2g", 0, 0.5, 0.2628]], "starting_structure": "an ordered model of a disordered alloy, made by putting other elements into a structure from the Materials Project or the Crystallography Open Database and relaxing it with the learned potential PET-OMat"}, "defect_in_r²SCAN+rVV10": {"supercell_vectors_Å": [[-4.081, -8.161, -5.816], [4.081, -8.161, 5.816], [-8.161, 4.081, 5.816]], "the_16_nearest_atoms_from_the_guest_by_charge_Å": {"+1": [["Se", 0.2, 0.01, -1.72], ["Mg", -1.92, 0.02, 0.74], ["Mg", 1.94, 0.02, 0.76], ["Se", -2.0, -2.07, 2.13], ["Se", -2.03, 2.11, 2.15], ["Se", 2.08, -2.08, 2.13], ["Se", 2.06, 2.12, 2.12], ["Zn", 0.04, -2.45, -2.72], ["Zn", 0.05, 2.48, -2.71], ["Se", -3.84, 0.01, -0.98], ["Se", 3.92, 0.02, -0.94], ["Zn", 0.04, -2.05, 3.49], ["Zn", 0.03, 2.1, 3.5], ["Se", -0.01, -4.08, -0.98], ["Se", 0.03, 4.1, -0.97], ["Mg", 2.06, -4.02, 0.5]], "0": [["Se", 0.53, -0.06, -1.75], ["Mg", -1.92, -0.02, 0.55], ["Mg", 1.96, -0.01, 0.57], ["Zn", 0.02, 2.15, -2.79], ["Se", -2.02, 2.06, 2.02], ["Se", -2.0, -2.12, 1.99], ["Se", 2.12, 2.07, 1.99], ["Zn", -0.02, -2.25, -2.78], ["Se", 2.12, -2.12, 1.98], ["Zn", 0.06, 2.04, 3.32], ["Zn", 0.07, -2.09, 3.32], ["Se", -3.86, -0.06, -1.15], ["Se", 0.06, 3.96, -1.16], ["Se", 4.08, -0.02, -1.01], ["Se", 0.03, -4.06, -1.14], ["Mg", -1.96, 4.02, 0.41]], "-1": [["Zn", -1.19, 0.01, 1.52], ["Se", 1.96, 0.0, 0.31], ["Mg", 0.5, 1.75, -0.94], ["Mg", 0.5, -1.76, -0.94], ["Se", -3.46, -0.02, 0.44], ["Se", -1.39, 2.05, -2.64], ["Se", -1.42, -2.08, -2.62], ["Zn", 3.18, -0.03, 2.31], ["Se", -1.25, -1.96, 3.17], ["Se", -1.36, 1.95, 3.19], ["Se", 0.68, 3.89, 0.54], ["Se", 0.76, -3.92, 0.49], ["Mg", -3.39, 2.01, -1.07], ["Mg", -3.46, -2.05, -1.08], ["Zn", -1.35, -0.02, -3.96], ["Se", 2.6, 2.03, -2.59]]}}}, "notes": {"on all the methods": ["Charges from +3 to −3 were calculated, in a supercell of 48 atoms whose images lie 10.8 Å apart. There, at one mean-value k-point, away from Γ, VASP relaxed 171 defect structures with PBEsol, and then, with r²SCAN+rVV10, the best at each charge that the defect held. A relaxation stops, often at its first step in the second functional, once it is predicted to gain under 4 meV more in the first or 8 meV in the second (16 after its first step), and that gain is counted. One that runs out of steps may have up to 50 meV left. The size correction (after Kumagai and Oba) uses a static permittivity of 7.8 to 8.1 by axis. Of the structures in PBEsol, 96 began from random places, at charges of +2, +1, 0 and −1. An earlier best structure at each such charge was also relaxed further in PBEsol, towards a tolerance of 0.2 meV. Where PBEsol left other forms near the best there, the lowest few were relaxed in r²SCAN+rVV10 too. Last, twelve in PBEsol began from the best structure of a nearby charge, which led to a lower state at a charge of +3. That stage, with its finds carried to nearby charges, lowered the first supercell's own state by 0.10 eV at +3 and 0.09 eV at 0.", "Only its likeliest places and some random ones were calculated, so a lower one may have been missed.", "A guest that takes a host atom's site, and leaves that atom between the others, can count as this defect too, but the search often misses such forms. The values aren't compared with those of the two as separate defects, which may cost less.", "Only the nearest neighbours are listed, so longer bonds may be left out.", "Every value leaves out spin–orbit coupling, which in r²SCAN+rVV10 narrows the host's gap by 0.12 eV (5%).", "The host was relaxed with its symmetry kept. On a coarser k-mesh that both codes took, VASP's gap with the supercell's PAW files differs from our DFT code's in HSE06 by −0.015 eV (−0.5%), and in DD-RSH-CAM by −0.023 eV (−0.6%).", "DD-RSH-CAM's share of exact exchange comes from the electronic permittivity in r²SCAN, and wasn't made self-consistent. Fitted to the screening in the random-phase approximation on r²SCAN's bands, its inverse range is 1.19 Å⁻¹.", "The search can still miss a lower structure. In 91 settled defects of a random sample, twelve further random starting structures at each charge that they held lowered the least energy at some Fermi level by over 0.1 eV in 11, in r²SCAN's first supercell. The median of those falls was 0.4 eV (17% of the gap), and the largest 1.9 eV. Counting unstable charges too, 27 of 424 states fell by over 0.1 eV. This record's search had one more round than was tested there, and how often that still misses a structure wasn't measured.", "At a charge of +3 and 0, the search's last stage replaced its earlier state, for a gain of under 0.5 eV. That earlier state could still be the lower in a larger supercell or a hybrid.", "To scale any error here, 0.1 eV is 3.4% of this crystal's gap in HSE06. The tests and other runs of ours that the methods' notes cite mostly used earlier builds of the programs."], "on r²SCAN+rVV10": ["Aligned by the mean electrostatic potential, HSE06's valence-band top lies 0.35 eV below r²SCAN+rVV10's, and its conduction-band bottom 0.17 eV above r²SCAN+rVV10's, whose gap is 2.42 eV with the supercell's settings. Unless it is said below, a deep level stays put while those edges move, so its depth changes by that edge's shift.", "With r²SCAN+rVV10, VASP also relaxed the states that are stable or nearly so in a larger supercell, of 96 atoms whose images lie 14.2 Å apart, and corrected them likewise. That changed their energies by +0.04 eV at +2, +0.03 eV at +1, +0.03 eV at 0 and +0.06 eV at −1. The results include those changes, while the structures and the relaxation that follows a capture are the first cell's. Any other charge takes the change of the nearest one that was repeated. Counting from the valence-band top, the first cell alone gave (+1/0) at 1.04 eV; (0/−1) at 1.46 eV.", "At a charge of −1, it has 1 Zn at 1.93 Å, 1 Se at 1.98 Å and 2 Mg at 2.05 Å, and one Se atom has moved 1.3 Å away from it. At a charge of 0, with one unpaired electron and 72% of the atoms' spin on one N, it has 1 Se at 1.83 Å and 2 Mg at 1.99 to 2.04 Å, and one Se atom has moved 0.8 Å away from it. At a charge of +1, with two unpaired electrons and 81% of the atoms' spin on one N and one Se, it has 1 Se at 1.73 Å and 2 Mg at 2.06 to 2.08 Å, and one Se atom has moved 0.8 Å away from it.", "At a charge of −3 it or the atoms near it can rearrange, but the best such structure that was found misses being stable by 0.69 eV where it comes nearest: it has 1 Zn at 2.01 Å and 4 Mg at 2.15 to 2.18 Å, and 4 Mg atoms have moved 0.7 to 0.8 Å towards it.", "From its element at 0 K, whatever else that would form, it costs 1.03 eV less.", "At a charge of −1 the defect can capture a hole from the valence-band top, which frees 1.49 eV. The atoms then move, by 16.9 amu^½ Å in mass-weighted distance, and give 0.57 eV to phonons, so the emission peaks at 0.91 eV. Of that relaxation, 0.12 eV is the correction for the cell's size, mostly for the ions' polarisation beyond it. The motion and its forces are only those within the cell. By the forces that set off that motion, the phonons' mean energy is 38 meV. That makes the band 0.35 eV wide at half its height in the cold, and 0.44 eV at 300 K. The two states' parabolas cross 0.36 eV up, which is the classical barrier to capture without light. Any error in HSE06's gap passes into these energies. Stiff modes rule the phonons' mean energy, and far softer ones the atoms' motion, so that Huang–Rhys factor can't be trusted. In our tests of an earlier version of this method in GaN, emission peaks were 0.15 to 0.9 eV too low, or 4 to 26% of its gap.", "With the Fermi level at the valence-band top, the formation energy is 9.72 eV at a charge of −2. By these runs that charge is never stable, and in a larger cell the defect may not keep it.", "N₂ is taken as no richer than at 1000 K and 1 bar, and all else is at 0 K.", "The size correction reaches 2.1 eV in the first supercell, so the energy at a charge of +3 and −3 is less sure. HSE06 often makes so wide a gap too narrow, by a few tenths of an eV or, in the widest, by over 2 eV, so levels may lie further from one edge or both than is given, and one just inside the true gap may be missed. The edges' error also passes into the formation energies of charged states, and of those with a shallow or localised carrier.", "The chemical potentials rest on energies at 0 K in r²SCAN+rVV10, by our DFT code, of the elements, the host and any competing phases, each relaxed within its symmetry and searched for lower magnetic states in small cells. Those phases were picked from lists of known and predicted crystals by earlier calculations and learned potentials' estimates, so one may have been missed. Unmeasured cells that seem to be only the host with a little of the guest weren't counted."], "on HSE06": ["Our DFT code then relaxed the perfect cell and eight of the defect's structures in HSE06, on the same lattice but without dispersion forces. The perfect cell's atoms moved by up to 0.01 Å, which gained 0.00 eV, and the defect's structures were given the same moves beforehand. The valence-band top and the gap of 2.94 eV are HSE06's by our DFT code for the crystal's own cell, whose atoms were relaxed likewise, but on a k-mesh and with its symmetry kept. That hardly changed the gap.", "At each structure's end our DFT code searched for a lower electronic state, with the net spin free. The atoms were held in that search, so it can miss a state that is lower only once they have moved. For the states that count it found none more than 0.03 eV lower.", "At a charge of +2 the defect was also relaxed from the structure and spin that it has in DD-RSH-CAM, which gave the state that counts, whose gain on relaxing is from there.", "With r²SCAN+rVV10, VASP also relaxed the states that are stable or nearly so in a larger supercell, of 96 atoms whose images lie 14.2 Å apart, and corrected them likewise. That changed their energies by +0.04 eV at +2, +0.03 eV at +1, +0.03 eV at 0 and +0.06 eV at −1. HSE06 wasn't run in that cell, and its energies at those charges are given the same changes. Any other charge takes the change of the nearest one that was repeated.", "As the Fermi level rises through the gap, the defect's charge goes from +1 to 0, then −1. (+1/0) lies 1.02 eV above the valence-band top and 1.93 eV below the conduction-band bottom. (0/−1) lies 1.53 eV above the valence-band top and 1.41 eV below the conduction-band bottom.", "Counting from the valence-band top, the study from r²SCAN+rVV10's energies, in the same gap, has (+1/0) at 1.05 eV; (0/−1) at 1.49 eV.", "At a charge of −1, it has 1 Zn at 1.93 Å, 1 Se at 1.96 Å and 2 Mg at 2.05 Å, and one Se atom has moved 1.3 Å away from it. At a charge of 0, with one unpaired electron and 66% of the atoms' spin on one N, it has 1 Se at 1.82 Å and 2 Mg at 2.00 to 2.05 Å, and one Se atom has moved 0.8 Å away from it. At a charge of +1, with two unpaired electrons and 78% of the atoms' spin on one N and one Se, it has 1 Se at 1.72 Å and 2 Mg at 2.07 to 2.09 Å, and one Se atom has moved 0.8 Å away from it.", "The defect's own relaxation in HSE06 gained 0.04 eV at +3, 0.02 eV at +2, 0.01 eV at +1, 0.01 eV at 0, 0.01 eV at −1, 0.02 eV at −2 and 0.01 eV at −3.", "At a charge of −1 the defect can capture a hole from the valence-band top, which frees 1.53 eV. The atoms then rearrange, by 16.8 amu^½ Å in mass-weighted distance, and give 0.69 eV to phonons, so the emission peaks at 0.85 eV. Of that relaxation, 0.12 eV is the correction for the cell's size, mostly for the ions' polarisation beyond it. The motion and its forces are only those within the cell. An atom moves by 1.5 Å or more, even to the nearest copy of the final structure. Any error in HSE06's gap passes into these energies. One pair of parabolas doesn't describe so long a move, so the phonons' energy, the Huang–Rhys factor and the barrier can't be trusted. This hybrid's light, as it's calculated here, wasn't checked against measurement.", "HSE06 often makes so wide a gap too narrow, by a few tenths of an eV or, in the widest, by over 2 eV, so levels may lie further from one edge or both than is given, and one just inside the true gap may be missed.", "The search can miss holes that are trapped on separate anions, and the hybrid was given a further start for them only where its notes say so, on one choice of atoms. So a state with several holes may lie lower than any here, by some tenths of an eV or more, which would move or add levels on the valence band's side."], "on DD-RSH-CAM": ["Our DFT code then relaxed the perfect cell and eight of the defect's structures in DD-RSH-CAM, on the same lattice but without dispersion forces. The perfect cell's atoms moved by up to 0.02 Å, which gained 0.04 eV, and the defect's structures were given the same moves beforehand. The valence-band top and the gap of 3.75 eV are DD-RSH-CAM's by our DFT code for the crystal's own cell, whose atoms were relaxed likewise, but on a k-mesh and with its symmetry kept. That widened the gap by 0.01 eV. DD-RSH-CAM's share of exact exchange falls from 100% at short range to 19% at long range, which is the inverse of the crystal's electronic permittivity, and is half way between at 0.4 Å.", "At each structure's end our DFT code searched for a lower electronic state, with the net spin free. The atoms were held in that search, so it can miss a state that is lower only once they have moved. For the states that count it found none more than 0.03 eV lower.", "At a charge of +2 the defect was also relaxed from the structure and spin that it has in HSE06, which gave no clearly lower state that it holds tightly.", "With r²SCAN+rVV10, VASP also relaxed the states that are stable or nearly so in a larger supercell, of 96 atoms whose images lie 14.2 Å apart, and corrected them likewise. That changed their energies by +0.04 eV at +2, +0.03 eV at +1, +0.03 eV at 0 and +0.06 eV at −1. DD-RSH-CAM wasn't run in that cell, and its energies at those charges are given the same changes. Any other charge takes the change of the nearest one that was repeated.", "As the Fermi level rises through the gap, the defect's charge goes from +2 to +1, then 0, then −1. (+2/+1) lies 0.01 eV above the valence-band top and 3.74 eV below the conduction-band bottom. (+1/0) lies 1.36 eV above the valence-band top and 2.40 eV below the conduction-band bottom. (0/−1) lies 2.18 eV above the valence-band top and 1.57 eV below the conduction-band bottom.", "Counting from the valence-band top, the study from r²SCAN+rVV10's energies, in HSE06's gap of 2.9 eV, has (+1/0) at 1.05 eV; (0/−1) at 1.49 eV. That puts (+1/0) 1.89 eV and (0/−1) 1.46 eV below HSE06's conduction-band bottom.", "At a charge of −1, it has 1 Zn at 1.93 Å, 1 Se at 1.95 Å and 2 Mg at 2.05 Å, and one Se atom has moved 1.3 Å away from it. At a charge of 0, with one unpaired electron and 72% of the atoms' spin on one N, it has 1 Se at 1.81 Å and 2 Mg at 1.99 to 2.04 Å, and one Se atom has moved 0.8 Å away from it. At a charge of +1, with two unpaired electrons and 81% of the atoms' spin on one N and one Se, it has 1 Se at 1.71 Å and 1 Mg at 2.06 Å, and one Se atom has moved 0.8 Å away from it. At a charge of +2, with one unpaired electron and 82% of the atoms' spin on one N and one Se, it has 1 Se at 1.69 Å, and one Se atom has moved 1.2 Å away from it, and two Se have formed a bond of 2.56 Å.", "At a charge of −3 it can rearrange, but the best such structure that was found misses being stable by 0.32 eV where it comes nearest: it has 1 Zn at 2.01 Å and 4 Mg at 2.16 Å, and 4 Mg atoms have moved 0.7 to 0.8 Å towards it.", "The defect's own relaxation in DD-RSH-CAM gained 0.07 eV at +3, 0.14 eV at +2, 0.01 eV at +1, 0.01 eV at 0, 0.02 eV at −1, 0.03 eV at −2 and 0.02 eV at −3.", "At a charge of −1 the defect can capture a hole from the valence-band top, which frees 2.18 eV. The atoms then move, by 16.6 amu^½ Å in mass-weighted distance, and give 0.94 eV to phonons, so the emission peaks at 1.24 eV. Of that relaxation, 0.13 eV is the correction for the cell's size, mostly for the ions' polarisation beyond it. The motion and its forces are only those within the cell. By the forces that set off that motion, the phonons' mean energy is 40 meV. That makes the band 0.46 eV wide at half its height in the cold, and 0.57 eV at 300 K. The two states' parabolas cross 0.41 eV up, which is the classical barrier to capture without light. Any error in DD-RSH-CAM's gap passes into these energies. Stiff modes rule the phonons' mean energy, and far softer ones the atoms' motion, so that Huang–Rhys factor can't be trusted. This hybrid's light, as it's calculated here, wasn't checked against measurement.", "That near the valence-band top, and at so high a charge, (+2/+1) may not lie in the gap at all, given the error of the correction for the cell's size.", "The search can miss holes that are trapped on separate anions, and the hybrid was given a further start for them only where its notes say so, on one choice of atoms. So a state with several holes may lie lower than any here, by some tenths of an eV or more, which would move or add levels on the valence band's side."]}, "run_times": ["HSE06 single point, with a search for lower states, in our DFT code, 2 runs (48 to 49 atoms): 272 to 677 s each on 8 vCPUs (AMD EPYC, Intel Xeon).", "HSE06 relaxation, with a search for lower states, in our DFT code, 10 runs (48 to 49 atoms): 177 to 940 s each on 8 vCPUs (AMD EPYC, Intel Xeon).", "HSE06 band edges of the host in our DFT code, 2 runs (4 atoms): 20 to 21 s each on 16 vCPUs (AMD EPYC).", "HSE06 relaxation of the host's own cell in our DFT code (4 atoms): 27 s on 8 vCPUs (Intel Xeon).", "DD-RSH-CAM single point, with a search for lower states, in our DFT code, 2 runs (48 to 49 atoms): 420 to 1,013 s each on 8 vCPUs (AMD EPYC).", "DD-RSH-CAM relaxation, with a search for lower states, in our DFT code, 11 runs (48 to 49 atoms): 319 to 3,819 s each on 8 vCPUs (AMD EPYC, Intel Xeon).", "DD-RSH-CAM band edges of the host in our DFT code, 2 runs (4 atoms): 14 to 24 s each on 16 vCPUs (AMD EPYC, Intel Xeon).", "DD-RSH-CAM relaxation of the host's own cell in our DFT code (4 atoms): 16 s on 8 vCPUs (Intel Xeon).", "HSE06 single point of a reference in our DFT code (2 atoms): 8 s on 8 vCPUs (AMD EPYC).", "r²SCAN+rVV10 single point, with a search for lower states, in our DFT code, 4 runs (48 to 49 atoms): 84 to 95 s each on 8 vCPUs (AMD EPYC, Intel Xeon).", "r²SCAN+rVV10 single point of a reference in our DFT code (2 atoms): 3 s on 8 vCPUs (AMD EPYC).", "G₀W₀ of the host in our DFT code (4 atoms): 13 s on 16 vCPUs (AMD EPYC).", "G₀W₀ of a doped supercell in our DFT code (49 atoms): 200 s on 16 vCPUs (AMD EPYC)."]}